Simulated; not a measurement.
{"material": "amorphous SiO₂/largely crystalline HfO₂ with an oxide layer of 50% Sc and 50% Tc", "family": "dipole layers between amorphous silica and largely crystalline hafnia", "design": {"dopant": "Sc", "codopant": "Tc", "share": 50}, "added_cations_1e14_per_cm2": {"Sc": 3.63, "Tc": 3.63}, "method": "Learned potentials made this structure. NEP89 quenched the two films, and PET-MAD relaxed them, and then, with every mass set to 25 u, melted the middle of the stack at 5000 K, held it at 3200 K for 4.5 ps, cooled it to 1400 K in 9 ps and then to 100 K, and relaxed it. r²SCAN at 500 eV (PAW, Γ point, dipole correction) then relaxed it for up to 12 steps, towards 0.12 eV/Å. Atoms tagged 0 stayed where the potentials put them, and those tagged 2 moved as one body. The undoped stacks' and crystalline oxides' values were calculated beforehand in the DFT code, with the same PAW files. A threshold shift is the vacuum step of a blank, which is the same stack with a layer of HfO₂, less this stack's. In trials with Tc alone, no chain of bonds joined the silica to the hafnia in 8 of 11 cells. The shift of such a cell is that of two separate faces with the oxide between them, and not of a bonded gate stack.", "check_against_measurements": "This method missed its check: for six elements, differences between mean shifts were 0.32 V off, where 0.25 was allowed and predicting no change gives 0.44. That supports a large change's direction, and not its size. The other quantities are unchecked. Measured with Sc alone, in other stacks: −0.05 V for a whole film of its oxide, with fixed charge taken out (Adachi et al., ECS Transactions 11(4), 157, 2007). No measured shift was compared for Tc.", "limits": "There is no silicon channel, gate metal or fixed charge, and the layer was put at the interface by hand. The potentials have no explicit long-range electrostatics. PET-MAD's energies favour large dipoles more than r²SCAN's do, so it probably exaggerates differences between layers. The slab's free faces can set its gap. The melt's height is fixed by an assumed volume for each oxide, which the added thickness mostly repeats.", "note": "This is one small glass. Its step scatters from glass to glass by 0.6 to 1.2 V, depending on the layer, so only the mean of many is a prediction. A state's shares are as the DFT code divides it among the atoms, and another division would give other shares.", "zero_of_the_shifts": "The blank only adds HfO₂ to HfO₂, which should shift nothing, yet its vacuum step lies 0.26 ± 0.05 V from that of the stack with no layer, for an unknown cause. So the zero of these shifts is unsure by about that much, and those from the blank were mostly more negative than the measured ones. This layer's mean shift is negative from the blank and positive from the stack with no layer, so the calculation doesn't show which way it moves a threshold.", "threshold_shift_of_all_cells_V": {"mean": -0.241, "standard_error": 0.084, "cells": 105, "mean_from_the_stack_with_no_layer": 0.039}, "r2SCAN": {"vacuum_step_hafnia_less_silica_eV": -0.972, "slab_gap_eV": 1.119, "highest_filled_state_shares": {"O": 0.96, "Si": 0.0, "Hf": 0.04, "Tc": 0.0, "Sc": 0.0}, "lowest_empty_state_shares": {"O": 0.43, "Si": 0.0, "Hf": 0.01, "Tc": 0.52, "Sc": 0.04}, "threshold_shift_V": -0.528, "largest_force_left_eV_per_angstrom": 0.091, "dopants": {"Sc": {"effective_coordination_number": 4.93, "oxygen_bond_angstrom": 2.055, "share_of_its_oxygens_on_Si": 0.25, "share_of_its_oxygens_on_Hf": 0.5}, "Tc": {"effective_coordination_number": 4.08, "oxygen_bond_angstrom": 1.73, "share_of_its_oxygens_on_Si": 0.0, "share_of_its_oxygens_on_Hf": 0.35}}, "Si_O_Si_bridges": 45, "oxygens_on_one_Si": 5, "O_O_bonds": 0}, "structure_from_the_learned_potentials": {"cell_angstrom": [10.5, 10.5, 31.0], "elements": "O Si O O O O Si O O O Si O O O Si O O Si O Si O Si O O O Si O Si Si O Si Si O O O O Si O O O O O Si O O O O O Si Si Si Si O O O O O O O O Si O O Si Si Si O O Si O Si O O Hf O Hf Hf Hf Hf O Hf O Hf Hf O O Hf O Hf O Hf O Hf O O Hf O O O Hf O Hf O O O O O O O O O O Hf O O O O O O O O O O O Hf Hf Hf O Hf O O Hf O O O O Hf O Hf O Hf O O O O O O O O Tc O O O O O O O Tc O Tc O Sc Tc O O Sc O O O O Sc Sc", "tags": "0101000010011010010001010111010000100011110111101101010110111110100100111122112212211212121122221111122122211221212221111222122111121211122221211111111111111111111111111111", "positions_angstrom": [[2.121, 7.28, 5.473], [6.534, 9.288, 10.019], [10.264, 1.556, 8.208], [5.024, 2.698, 13.64], [2.691, 8.242, 7.962], [8.355, 8.876, 7.027], [4.831, 10.38, 6.356], [0.05, 10.174, 6.247], [6.064, 1.326, 11.792], [6.27, 8.581, 8.595], [0.687, 0.964, 6.984], [2.463, 9.267, 11.438], [1.314, 2.377, 10.177], [10.127, 7.461, 5.844], [1.36, 8.123, 11.539], [0.096, 8.623, 8.26], [5.405, 4.219, 6.623], [4.977, 5.503, 10.426], [1.073, 3.748, 7.813], [0.381, 2.865, 8.967], [3.674, 9.359, 5.778], [8.545, 3.999, 10.561], [3.021, 3.514, 5.95], [7.745, 8.323, 10.86], [0.8, 4.905, 5.489], [4.324, 3.621, 12.509], [8.645, 1.218, 12.075], [5.355, 1.129, 13.231], [0.868, 6.426, 6.056], [5.257, 4.124, 11.253], [1.425, 3.586, 6.237], [3.498, 0.993, 8.579], [4.831, 1.484, 5.882], [4.603, 10.494, 7.949], [7.327, 0.171, 9.918], [6.742, 6.724, 6.866], [9.913, 8.779, 6.797], [4.023, 2.496, 8.181], [3.49, 0.697, 10.141], [1.386, 4.586, 11.654], [8.352, 9.156, 13.581], [7.958, 5.493, 10.152], [6.857, 8.356, 7.109], [3.445, 5.942, 10.683], [1.861, 6.995, 12.587], [9.796, 3.868, 9.571], [5.905, 6.601, 11.223], [1.055, 6.288, 7.675], [2.542, 5.642, 12.025], [7.5, 6.621, 11.177], [1.317, 7.613, 8.565], [8.871, 8.365, 12.348], [0.813, 2.128, 5.834], [10.378, 8.681, 11.912], [2.126, 0.716, 7.727], [4.053, 0.24, 12.799], [3.168, 2.702, 11.88], [6.137, 9.443, 6.113], [7.553, 2.773, 10.146], [1.25, 7.348, 10.129], [3.816, 10.138, 11.316], [0.732, 2.322, 12.846], [3.586, 4.966, 13.092], [5.452, 5.758, 7.236], [7.472, 1.399, 11.007], [3.242, 7.932, 6.445], [4.287, 6.706, 6.629], [5.152, 9.297, 10.851], [4.372, 2.923, 6.638], [5.309, 5.519, 8.843], [1.591, 2.956, 11.674], [8.498, 6.772, 12.451], [4.274, 4.494, 21.927], [7.614, 5.802, 19.954], [2.612, 3.348, 23.506], [4.362, 4.762, 23.992], [4.334, 5.734, 20.372], [9.702, 3.411, 21.219], [4.362, 10.009, 24.005], [6.116, 5.874, 23.712], [6.095, 8.455, 21.432], [9.61, 3.344, 23.51], [0.862, 4.759, 23.992], [2.509, 8.217, 21.415], [2.727, 6.85, 19.879], [2.611, 0.622, 23.709], [9.493, 8.53, 21.432], [4.36, 8.635, 25.477], [1.0, 0.364, 20.12], [7.858, 3.386, 25.465], [6.18, 8.413, 18.108], [4.549, 2.014, 21.492], [9.612, 2.093, 25.094], [2.611, 8.596, 23.522], [4.358, 3.39, 25.463], [0.863, 10.007, 24.005], [7.818, 5.043, 17.561], [7.76, 4.577, 21.875], [8.822, 1.877, 17.801], [0.978, 5.69, 19.828], [5.855, 9.584, 19.695], [7.864, 4.76, 23.995], [0.861, 6.194, 25.523], [7.826, 9.686, 21.899], [4.362, 0.951, 25.522], [6.109, 3.349, 23.508], [6.109, 8.597, 23.522], [1.021, 4.515, 21.81], [2.81, 6.838, 15.246], [0.862, 0.949, 25.524], [0.864, 3.388, 25.463], [7.978, 7.487, 18.673], [2.612, 7.34, 25.101], [4.36, 7.224, 21.774], [7.867, 6.193, 25.526], [9.612, 0.616, 23.714], [6.114, 0.622, 23.712], [0.324, 6.956, 18.408], [7.555, 9.15, 16.837], [7.865, 7.242, 21.355], [0.692, 1.929, 21.387], [9.613, 5.872, 23.708], [9.61, 8.593, 23.521], [4.362, 6.195, 25.521], [6.331, 3.084, 21.382], [7.86, 10.007, 24.007], [6.112, 2.097, 25.093], [0.649, 7.224, 21.279], [2.639, 3.073, 21.39], [9.469, 5.24, 20.176], [2.672, 1.688, 19.791], [2.613, 2.098, 25.091], [4.426, 9.747, 21.911], [2.61, 5.874, 23.707], [2.556, 5.045, 17.355], [2.615, 9.648, 19.998], [9.587, 8.33, 17.82], [7.862, 0.948, 25.527], [9.613, 7.34, 25.101], [0.862, 8.635, 25.477], [6.114, 7.343, 25.103], [6.513, 2.053, 16.464], [7.857, 8.634, 25.479], [0.798, 9.71, 21.879], [5.03, 10.232, 17.252], [6.027, 4.467, 19.91], [5.578, 1.748, 19.03], [9.373, 6.904, 16.126], [6.171, 0.407, 14.388], [10.041, 1.347, 16.797], [5.828, 7.031, 19.736], [2.862, 4.316, 19.777], [8.066, 2.265, 20.881], [4.735, 7.149, 17.291], [8.82, 3.984, 12.127], [0.458, 3.623, 19.322], [6.953, 6.093, 15.141], [8.303, 5.529, 15.966], [0.834, 1.055, 18.201], [5.223, 1.465, 17.362], [8.992, 4.223, 15.082], [1.898, 2.942, 18.236], [3.67, 5.985, 16.398], [9.146, 1.316, 15.144], [10.102, 9.998, 16.652], [9.397, 2.557, 13.344], [4.654, 4.866, 15.643], [9.932, 9.449, 19.591], [0.64, 2.639, 16.365], [3.744, 2.279, 17.015], [4.292, 0.41, 20.304], [7.824, 10.205, 15.119]]}, "structure_after_r2SCAN": {"cell_angstrom": [10.5, 10.5, 31.0], "elements": "O Si O O O O Si O O O Si O O O Si O O Si O Si O Si O O O Si O Si Si O Si Si O O O O Si O O O O O Si O O O O O Si Si Si Si O O O O O O O O Si O O Si Si Si O O Si O Si O O Hf O Hf Hf Hf Hf O Hf O Hf Hf O O Hf O Hf O Hf O Hf O O Hf O O O Hf O Hf O O O O O O O O O O Hf O O O O O O O O O O O Hf Hf Hf O Hf O O Hf O O O O Hf O Hf O Hf O O O O O O O O Tc O O O O O O O Tc O Tc O Sc Tc O O Sc O O O O Sc Sc", "tags": "0101000010011010010001010111010000100011110111101101010110111110100100111122112212211212121122221111122122211221212221111222122111121211122221211111111111111111111111111111", "positions_angstrom": [[2.121, 7.28, 5.473], [6.535, 9.36, 9.974], [10.264, 1.556, 8.208], [5.024, 2.797, 13.598], [2.691, 8.242, 7.962], [8.355, 8.876, 7.027], [4.831, 10.38, 6.356], [0.05, 10.174, 6.247], [6.023, 1.478, 11.675], [6.27, 8.581, 8.595], [0.687, 0.964, 6.984], [2.523, 9.295, 11.468], [1.316, 2.389, 10.175], [10.127, 7.461, 5.844], [1.366, 8.206, 11.519], [0.096, 8.623, 8.26], [5.405, 4.219, 6.623], [4.982, 5.572, 10.424], [1.073, 3.748, 7.813], [0.381, 2.865, 8.967], [3.674, 9.359, 5.778], [8.446, 4.116, 10.387], [3.021, 3.514, 5.95], [7.765, 8.419, 10.788], [0.8, 4.905, 5.489], [4.238, 3.681, 12.502], [8.604, 1.428, 11.86], [5.413, 1.254, 13.158], [0.868, 6.426, 6.056], [5.125, 4.157, 11.208], [1.425, 3.586, 6.237], [3.498, 0.993, 8.579], [4.831, 1.484, 5.882], [4.603, 10.494, 7.949], [7.259, 0.271, 9.801], [6.742, 6.724, 6.866], [9.913, 8.779, 6.797], [4.023, 2.496, 8.181], [3.505, 0.73, 10.147], [1.431, 4.688, 11.476], [8.365, 9.274, 13.458], [8.044, 5.662, 9.928], [6.857, 8.356, 7.109], [3.504, 6.154, 10.71], [1.782, 7.053, 12.572], [9.792, 3.855, 9.58], [6.013, 6.574, 11.22], [1.055, 6.288, 7.675], [2.529, 5.755, 11.97], [7.594, 6.686, 11.073], [1.317, 7.613, 8.565], [8.902, 8.485, 12.236], [0.813, 2.128, 5.834], [10.406, 8.843, 11.822], [2.126, 0.716, 7.727], [4.138, 0.292, 12.8], [3.064, 2.714, 11.989], [6.137, 9.443, 6.113], [7.432, 2.917, 9.934], [1.262, 7.393, 10.13], [3.858, 10.183, 11.327], [0.55, 2.59, 12.793], [3.512, 5.038, 13.066], [5.452, 5.758, 7.236], [7.393, 1.551, 10.827], [3.242, 7.932, 6.445], [4.287, 6.706, 6.629], [5.189, 9.339, 10.854], [4.372, 2.923, 6.638], [5.309, 5.519, 8.843], [1.531, 3.061, 11.642], [8.612, 6.875, 12.323], [4.121, 4.763, 21.761], [7.48, 6.054, 19.796], [2.463, 3.612, 23.346], [4.213, 5.027, 23.832], [4.191, 6.013, 20.218], [9.539, 3.685, 21.087], [4.213, 10.274, 23.846], [5.967, 6.139, 23.552], [5.96, 8.733, 21.276], [9.462, 3.609, 23.35], [0.713, 5.024, 23.832], [2.369, 8.494, 21.259], [2.57, 7.115, 19.743], [2.462, 0.887, 23.55], [9.34, 8.789, 21.29], [4.212, 8.9, 25.318], [0.83, 0.629, 19.976], [7.709, 3.651, 25.305], [6.02, 8.674, 17.968], [4.394, 2.286, 21.307], [9.464, 2.358, 24.934], [2.462, 8.861, 23.362], [4.209, 3.655, 25.303], [0.714, 10.272, 23.846], [7.788, 5.28, 17.528], [7.601, 4.851, 21.717], [8.685, 2.235, 17.615], [0.819, 5.974, 19.662], [5.705, 9.862, 19.522], [7.715, 5.024, 23.836], [0.712, 6.459, 25.363], [7.672, 9.955, 21.735], [4.213, 1.216, 25.362], [5.96, 3.614, 23.348], [5.96, 8.862, 23.362], [0.887, 4.78, 21.643], [2.715, 7.105, 15.093], [0.714, 1.214, 25.364], [0.716, 3.653, 25.303], [7.824, 7.762, 18.542], [2.463, 7.606, 24.942], [4.218, 7.492, 21.615], [7.718, 6.458, 25.366], [9.463, 0.881, 23.555], [5.965, 0.887, 23.552], [0.147, 7.26, 18.271], [7.415, 9.333, 16.698], [7.726, 7.514, 21.193], [0.517, 2.202, 21.219], [9.464, 6.137, 23.548], [9.461, 8.858, 23.361], [4.213, 6.46, 25.362], [6.179, 3.365, 21.234], [7.712, 10.272, 23.848], [5.963, 2.362, 24.933], [0.496, 7.508, 21.122], [2.492, 3.352, 21.233], [9.334, 5.516, 20.064], [2.482, 1.958, 19.626], [2.464, 2.363, 24.932], [4.267, 10.014, 21.739], [2.462, 6.139, 23.547], [2.295, 5.367, 17.227], [2.451, 9.922, 19.835], [9.41, 8.638, 17.702], [7.713, 1.213, 25.368], [9.464, 7.605, 24.942], [0.713, 8.9, 25.318], [5.965, 7.608, 24.943], [6.278, 2.434, 16.276], [7.708, 8.899, 25.319], [0.655, 9.993, 21.715], [4.932, 10.511, 17.015], [5.878, 4.737, 19.753], [5.38, 2.004, 18.826], [9.251, 7.141, 15.993], [6.329, 0.62, 14.278], [9.928, 1.702, 16.64], [5.694, 7.304, 19.589], [2.739, 4.573, 19.599], [7.907, 2.541, 20.732], [4.517, 7.384, 17.218], [8.515, 4.181, 11.982], [0.312, 3.904, 19.138], [6.742, 6.406, 15.222], [8.148, 5.795, 15.91], [0.661, 1.277, 17.99], [5.036, 1.748, 17.158], [8.757, 4.51, 14.948], [1.788, 3.257, 18.104], [3.484, 6.238, 16.293], [9.062, 1.623, 14.998], [9.823, 10.304, 16.457], [9.194, 2.785, 13.186], [4.477, 5.078, 15.623], [9.765, 9.74, 19.444], [0.482, 3.018, 16.235], [3.511, 2.49, 16.823], [4.126, 0.68, 20.138], [7.941, 10.329, 15.032]]}, "run_times": ["melt and quench of 2 cells with the learned potential PET-MAD, 64 runs (172 atoms): 2,296 to 7,483 s each on 4 vCPUs (AMD EPYC, Intel Xeon).", "r²SCAN relaxation, 128 runs (172 atoms): 174 to 1,281 s each on 16 vCPUs (AMD EPYC, Intel Xeon).", "HSE06 single point, 4 runs (172 atoms): 741 to 2,002 s each on 16 vCPUs (AMD EPYC, Intel Xeon)."]}